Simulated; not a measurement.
{"fragment": "Al(N(CH3)2)Br", "formula": "AlC2H6NBr", "face": "Al₃Ta(110)", "about": "Part of a network of reactions for the thermal atomic layer deposition of Al3Ta on itself. The slab was cut from the crystal at rev-vdW-DF2's lattice (a = 3.846, c = 8.550 Å), and is 8.1 Å thick, with its lowest 57% of atoms held and Al outermost. In rev-vdW-DF2 it had the lowest surface energy of 23 endings of 9 low-index faces that aren't polar, each in its smallest cell, at chemical potentials midway between those of the film's equilibria with its two neighbouring solids. In rev-vdW-DF2's tests of this slab with Cl, CO and an adatom, a finer k-mesh than the energies' moved an energy of adsorption by up to 0.01 eV (0.7%), a wider cell (where the site was the same) by 0.01 eV (0.6%), and more held layers by 0.04 eV (2.3%), where the percentages are of those energies' mean size.", "method": "Plane-wave PAW DFT. rev-vdW-DF2 made the structures and vibrations, from starts that learned potentials proposed, and r²SCAN+rVV10, optB88-vdW and RPBE are single points on those structures. optB88-vdW is close kin to rev-vdW-DF2, so their agreement shows little, and RPBE has no dispersion, so it binds large fragments too weakly. A star marks what is adsorbed. Each fragment is alone in its cell on a clean face, where a film that grows is crowded and rough. Energies are electronic, with no zero-point energy unless they say so. The slab is Al66Ta18, with its lowest 48 atoms held, in a cell of 1.40 nm² by 25 Å, with a dipole correction. Its k-mesh is 2×2 shifted for structures and 3×3 for energies, which are extrapolated from a Gaussian smearing of 0.2 eV. Each energy had a search for lower electronic states. rev-vdW-DF2's also tested for a magnet, and the other methods have spin only where it found one. Free molecules and solids were relaxed in rev-vdW-DF2 too, in cells and meshes of their own, and each method has one cutoff for them and the slab. Atoms count as bonded within 1.22 times the sum of their covalent radii plus 0.1 Å, and hollows of different stacking aren't told apart. Wavenumbers are with the slab held still, so by the reduced mass the stretch of a bond to one of its atoms is too low, by up to about half where that atom is much the lighter.", "search": "The learned potential PET-MAD relaxed 112 starts, which were made by docking it at random sites. It then tried 96 changes to the lowest. Another learned potential relaxed 144 more starts. DFT relaxed 3 of the proposed structures.", "known_errors": ["Against 9 binding energies of H, O and small molecules on Ru, Rh and Ir, derived from measurements, the mean absolute error was 0.33 eV (29% of the mean size) in rev-vdW-DF2, 0.49 (43%) in r²SCAN+rVV10, 0.33 (29%) in optB88-vdW and 0.29 (25%) in RPBE. In rev-vdW-DF2, all of them were too strong. RPBE's error is mostly that of NH₃ and two alkanes, which it binds too weakly or not at all. In rev-vdW-DF2, 7 differences between them of over 0.2 eV (0.61 on average) were 25% off, and 100% had the right sign. So rev-vdW-DF2 missed our pass mark (0.2 eV and 25%, with differences under 50% off and 85% right in sign). Trends between faces are barely tested. No measured case had a halogen, a precursor or a large ligand, or was on Mo or a compound.", "In all 26 whole reactions that were checked against tabulated enthalpies (of metal halides, carbonyls and RuO₄), all four methods put the way from the gaseous precursor to the film too far uphill, by a mean 1.6 to 1.9 eV a molecule (47% to 57% of the mean size). Their spread doesn't show this error, and how it's shared among the steps is unknown.", "A random 75 early fragments were searched again, about three times as hard and from another seed. In rev-vdW-DF2 that found a state over 0.1 eV lower (3% of a mean formation energy) in 6 of them, by at most 0.8 eV. The larger ones among them had had about 50 to 65 starts on PET-MAD, where later ones have 112."], "first_starts_that_became_something_else_on_PET-MAD": {"Al(N(CH3)2)* + Br*": 2}, "formation_energy_eV": {"reaction": "Al(solid) + HBr(g) + 2 CH4(g) + NH3(g) → Al(N(CH3)2)Br* + 3 H2(g)", "rev-vdW-DF2": -1.21, "r²SCAN+rVV10": -1.12, "optB88-vdW": -1.41, "RPBE": 0.16, "range": "1.57 eV, 161% of their mean size (0.29 eV without RPBE)", "signs": "differ, but only by RPBE's"}, "in_rev-vdW-DF2": {"bonded": "Al to 4 Al and 1 Ta; N to 1 Al", "bonds_to_the_slab_Å": {"Al1–Ta(s)": [2.63], "Al1–Al(s)": [2.76, 2.85, 3.05, 3.07], "N7–Al(s)": [2.04]}, "own_bonds_Å": {"Al1–Br2": 2.33, "Al1–N7": 1.95, "C3–N7": 1.48, "N7–C8": 1.48}, "bader_charge_e": -0.39, "bader_charges_e": {"Al1": 1.29, "Br2": -0.79, "C3": 0.28, "N7": -1.51, "C8": 0.29}, "work_function_eV": {"clean": 4.01, "with_it": 3.88}, "d_band_centre_of_the_bonded_atoms_when_clean_eV": 0.47, "largest_move_of_a_slab_atom_Å": 0.19, "poses_and_their_eV_above_it_on_the_structures_mesh": [["Al to 4 Al and 1 Ta; N to 1 Al", 0.0], ["Al to 5 Al; N to 1 Al", 0.65]], "structure_Å": "Al1 0.00 0.00 1.39; Br2 1.08 1.02 3.18; C3 -2.41 -0.84 2.73; H4 -2.87 -0.06 2.10; H5 -2.16 -0.39 3.71; H6 -3.16 -1.64 2.90; N7 -1.20 -1.38 2.08; C8 -0.59 -2.39 2.97; H9 -1.29 -3.23 3.13; H10 0.33 -2.80 2.52; H11 -0.32 -1.95 3.95; Ta(s) 0.02 0.18 -1.24; Al(s) 1.42 -2.00 -0.06; Al(s) -1.38 2.34 -0.01; Al(s) -1.43 -2.02 0.16; Al(s) 1.40 2.34 -0.02"}, "run_times": ["a search for a fragment's poses with the learned potential PET-MAD (95 atoms): 640 s on 16 vCPUs (AMD EPYC).", "relaxations with a learned potential, and not DFT (95 atoms): 14 s on one shared H100.", "rev-vdW-DF2 relaxation of a slab, 4 runs (84 to 95 atoms): 35 to 233 s each on 16 vCPUs (AMD EPYC, Intel Xeon).", "rev-vdW-DF2 single point on a slab, with a search for lower electronic states, 3 runs (84 to 95 atoms): 18 to 243 s each on 16 vCPUs (AMD EPYC).", "r²SCAN+rVV10 single point on a slab, with a search for lower electronic states, 2 runs (84 to 95 atoms): 126 to 354 s each on 16 vCPUs (AMD EPYC, Intel Xeon).", "optB88-vdW single point on a slab, with a search for lower electronic states, 2 runs (84 to 95 atoms): 29 to 50 s each on 16 vCPUs (AMD EPYC).", "RPBE single point on a slab, with a search for lower electronic states, 2 runs (84 to 95 atoms): 28 to 49 s each on 16 vCPUs (AMD EPYC).", "rev-vdW-DF2 force constants of an adsorbate by finite differences in the DFT code, 2 runs (95 atoms): 491 to 849 s each on 16 vCPUs (AMD EPYC, Intel Xeon)."]}